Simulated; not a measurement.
{"material": "amorphous Al₇₉Si₁₆Ti₅ oxide", "nominal_atomic_percent": {"Al": 30.33, "O": 61.61, "Si": 6.14, "Ti": 1.92}, "how_its_cells_were_made": "The learned potential PET-MAD-S 1.6 cooled 6 melts of about 99 atoms (starting temperature 3000 to 3600 K) at 66 to 79 K/ps, with its pressure corrected to DFT's, to 45% of their starting temperature, and then to 300 K in a few ps. VASP, in r²SCAN+rVV10 without spin, then relaxed each glass's atoms and volume at 0 K. Springs kept the hot anions from pairing. So fast a quench leaves more disorder than a real glass has, and the composition may really crystallise or unmix.", "cells": 6, "density": {"method": "The volume that VASP's r²SCAN+rVV10 gave after the learned potential's quench.", "known_error": "It was 4% from the measured density (root mean square) in 45 oxide glasses and dense films.", "g_per_cm3": 3.09}, "thermal_conductivity": {"method": "Calculated by the harmonic theory of Allen and Feldman, in r²SCAN+rVV10 without spin, by our plane-wave PAW DFT code. That relaxed each cell's atoms again at its volume, to 0.003 eV/Å, and found its force constants by perturbation theory, at 500 eV and Γ. They were interpolated to 4×4×4 wavevectors, with the long-ranged forces of the Born charges. A mode's diffusivity sums its couplings to the others by the heat flux, and we gave that sum's delta function a Gaussian's standard deviation of 1.5 to 1.6 meV, which is four spacings of the lower half of the modes. The modes have Bose–Einstein statistics, and the structure is frozen at every temperature. Anharmonicity, the long free paths of sound waves, any electrons' heat and a film's interfaces are left out.", "known_error": "It usually reads low, and it failed its check on films. For about 55 bulk oxide glasses at room temperature, it gave a median 0.8 of the measured value, and 0.65 to 1.1 for eight in ten. About a quarter of those were measured as diffusivities, which we multiplied by our own heat capacities. For 19 oxide and nitride films the median was 0.8 too, but that range was 0.5 to 1.6, and it predicted the changes between one laboratory's films no better than assuming none. In–Zn and In–Ga–Zn oxides read 0.45 to 0.75, and no oxide of Hf or Zr could be checked. Other temperatures are nearly unchecked, and the cold values can be much lower still, as Si₃N₄'s was at 100 K.", "numerical_tests": "In tests on three to fourteen oxide cells each, other k-points, a higher cutoff or HSE06 moved the value at 300 K by under 2%. Twice the atoms moved Al₂O₃'s by 2%, and SiO₂'s by −1 ± 8%. VASP's force constants, with our own sum, agreed within 3% in two cells.", "cautions": ["Some of these results are doubtful; see the notes after them."], "at_300_k_w_per_m_k": 1.36, "its_standard_error_over_the_cells": 0.03, "by_cell_at_300_k_w_per_m_k": {"1": 1.41, "2": 1.37, "3": 1.39, "4": 1.43, "5": 1.24, "6": 1.32}, "thermal_diffusivity_at_300_k_mm2_per_s": 0.574, "by_temperature_w_per_m_k": {"100 K": 0.53, "150 K": 0.832, "200 K": 1.06, "250 K": 1.23, "300 K": 1.36, "400 K": 1.52, "500 K": 1.62, "600 K": 1.68}, "notes_on_the_results": {"cautions": ["In cell 2, halving or doubling the Gaussian changes the value at 100 K by 10%."]}}, "minimum_thermal_conductivity": {"method": "Cahill and Pohl's formula, for comparison, with the speeds of sound from Voigt's averages of VASP's r²SCAN+rVV10 elastic constants. For those a learned potential proposed how the ions follow a strain.", "known_error": "For about 75 oxides and nitrides, the value at 300 K was a median 1.0 times the measured one, and 0.7 to 1.6 for eight in ten. Such cells' Young's moduli average about a fifth under the measured ones, so the speeds are probably a tenth low.", "longitudinal_and_transverse_speeds_km_per_s": [7.43, 4.18], "at_300_k_w_per_m_k": 1.4, "at_high_temperature_w_per_m_k": 1.8}, "thermodynamics": {"method": "Our harmonic sums over the same r²SCAN+rVV10 modes of our DFT code, at constant volume.", "known_error": "They weren't checked against measurements. They leave out anharmonicity, expansion, the glass transition and the configurational entropy.", "heat_capacity_j_per_g_k": {"100 K": 0.226, "150 K": 0.395, "200 K": 0.544, "250 K": 0.668, "300 K": 0.767, "400 K": 0.906, "500 K": 0.992, "600 K": 1.05}, "vibrational_entropy_at_300_k_j_per_k_and_mole_of_atoms": 13.3, "zero_point_energy_mev_per_atom": 92.8}, "vibrations": {"method": "Our sums over the same harmonic r²SCAN+rVV10 modes and Allen–Feldman diffusivities of our DFT code, with the cells pooled. A participation ratio is 1 where all atoms share a mode's energy equally.", "known_error": "They weren't checked against measurements. In four cells of various glasses, VASP's wavenumbers agreed within about 5 cm⁻¹ (root mean square). So small a cell describes the lowest band poorly, and overstates a localised mode's participation ratio.", "columns": ["per cent of the modes", "their mean diffusivity in mm²/s", "per cent of the conductivity at 300 K", "their mean participation ratio at Γ", "per cent of the infrared intensity at Γ, by the Born charges of every cell"], "by_wavenumber_per_cm": {"0 to 100": [2.6, 1.255, 8.8, 0.36, 0.3], "100 to 200": [10.9, 0.757, 21.5, 0.49, 1.8], "200 to 300": [14.4, 0.665, 23.3, 0.5, 4.3], "300 to 400": [14.3, 0.591, 18.4, 0.5, 8.5], "400 to 500": [12.1, 0.498, 11.4, 0.48, 11.1], "500 to 600": [11.3, 0.42, 7.5, 0.42, 14.4], "600 to 700": [9.9, 0.336, 4.3, 0.36, 15.9], "700 to 800": [9.0, 0.272, 2.5, 0.3, 16.3], "800 to 900": [6.7, 0.256, 1.4, 0.2, 12.5], "900 to 1000": [5.0, 0.207, 0.6, 0.12, 6.5], "1000 to 1100": [2.8, 0.153, 0.2, 0.08, 5.2], "1100 to 1200": [1.3, 0.142, 0.1, 0.04, 3.1]}}, "dielectric_response": {"method": "Perturbation theory in r²SCAN+rVV10 by our DFT code, on a shifted 2×2×2 mesh, with the ions' part from the harmonic modes at Γ. One soft mode can dominate that part in a cell, so these are medians over every cell.", "known_error": "These weren't themselves checked against measurements. In 356 oxide cells both constants were a median 2% above those of a method in VASP, whose static constant erred by about 25% against measured oxides. That one was 1.6 to 1.8 times too high for five of nine films with much La or Zr, and only 0.4 to 0.6 of the four highest measured constants, those of Nb₂O₅, SrTa₂O₆, LaLuO₃ and a bismuth borate.", "electronic_dielectric_constant": 2.85, "static_dielectric_constant": 8.66, "mean_born_charges_e": {"Al": 2.82, "O": -1.83, "Si": 3.22, "Ti": 4.0}}, "run_times": ["r²SCAN+rVV10 relaxation, perturbation theory with a field and Allen–Feldman sums in our DFT code, 6 runs (99 atoms): 267 to 377 s each on 16 vCPUs (AMD EPYC)."]}